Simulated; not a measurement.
{"formula": "Ca8ZnCo3Si8O28", "space_group": "P-4", "property": "refractive index and optical absorption", "method": {"name": "r²SCAN+U by independent particles, moved to HSE06's gap, without excitons, local fields, phonons or spin–orbit coupling", "program": "dft", "known_error": "We have no test on magnets, and in our tests on 54 other crystals with direct gaps over 1.2 eV, it missed the refractive index measured below the gap by 3% on average."}, "notes": ["In a magnet one shift for all transitions is crude, and those within an ion's own shell, which colour many such crystals, are missing.", "The onsets share the error of HSE06's gap. In our tests on 44 magnetic insulators of 3d metals, HSE06 missed the measured gap, mostly an edge of absorption, by 0.7 eV on average, and was usually too wide.", "The remaining notes are on the crystal's structure and ground state.", "In our tests on oxides, the gap in r²SCAN with a U missed measured ones by 0.5 eV on average, and was about as often too wide as too narrow.", "r²SCAN+U can choose the wrong magnetic order, or give one to a crystal that really has none."], "caution": "The crystal's structure or ground state is in some doubt; see the notes after the results.", "values": {"refractive_index_at_long_wavelengths": 1.69, "electronic_permittivity": 2.85, "refractive_index_at_589_nm": 1.71, "birefringence_at_long_wavelengths": 0.001, "birefringence_at_589_nm": 0.0, "abbe_number": 54, "onset_of_direct_absorption_at_1_per_μm_eV": 5.1, "onset_above_band_gap_eV": 0.66, "onset_of_direct_absorption_at_10_per_μm_eV": 6.25, "direct_absorption_at_589_nm_per_μm": 0, "efficiency_of_an_ideal_solar_cell_0.5_μm_thick_by_direct_absorption_percent": 0.0}, "structure": {"cell": {"a": 11.067, "c": 5.001}, "sites": [["Ca", "4h", 0.0811, 0.2497, 0.4976], ["Ca", "4h", 0.2502, 0.5813, 0.5005], ["Zn", "1a", 0, 0, 0], ["Co", "1c", 0.5, 0.5, 0], ["Co", "2g", 0, 0.5, -0.0007], ["Si", "4h", 0.109, 0.7507, 0.0675], ["Si", "4h", 0.2499, 0.3907, 0.9297], ["O", "4h", 0.0518, 0.6347, 0.2223], ["O", "4h", 0.0515, 0.8668, 0.221], ["O", "4h", 0.1079, 0.75, 0.748], ["O", "4h", 0.1342, 0.4481, 0.7747], ["O", "4h", 0.2491, 0.2497, 0.8155], ["O", "4h", 0.25, 0.3931, 0.249], ["O", "4h", 0.3663, 0.4469, 0.7749]], "relaxed_in": "r²SCAN+U (U = 2.3 eV on Co)", "starting_structure": "a calculated one from the Materials Project"}, "ground_state": {"method": "r²SCAN+U", "program": "dft", "energy_above_hull_meV_per_atom": 13, "magnetic_order": "ferrimagnetic", "kind_of_order_is_decided_in_this_method": false}, "notes_on_the_results": {"notes": ["Every transition is moved up by 0.80 eV, which makes the least direct gap 4.46 eV, as in HSE06. That is also its band gap, to within 0.02 eV. The calculated cell is nearly 2 copies of a smaller one, whose bands it folds together, so the least direct gap here may be an indirect gap of that smaller cell.", "The transition across r²SCAN+U's least direct gap, at Γ in this cell's folded zone, is forbidden or nearly so: its Kane energy 2|p|²/m is under 0.01 eV. The first transition at that point whose mean Kane energy is 1 eV or more lies 0.98 eV higher.", "Direct absorption that is under 1 per μm, but can still matter in a thick piece, begins at the least direct gap of 4.46 eV.", "Some polarisation reaches 1 per μm at 5.09 eV, and each has done so by 5.35 eV. But they don't all reach it at once until 5.94 eV. By axis, it is first reached at 5.09 eV across c and 5.35 eV along c.", "Up to 11 eV, the mean ε₂, smoothed by 0.1 eV, has peaks of 0.34 at 6.3 eV and 3.6 at 9.6 eV.", "The remaining notes are on the crystal's structure and ground state.", "The magnetic order is undecided, since the lowest states are too close to rank with confidence."]}, "run_times": {"this_property": ["HSE06 single point with band energies (48 atoms, 8 k-points, bands at 2 k-points, spin-polarised): 2.1 min on 16 vCPUs (AMD EPYC).", "r²SCAN+U single point with independent-particle optics (48 atoms, 72 k-points, 36-point k-mesh for the optics, 363 bands, k·p interpolation between the k-points, spin-polarised): 2.4 min on 16 vCPUs (AMD EPYC).", "r²SCAN+U single point with independent-particle optics (48 atoms, 72 k-points, 1 k-point for the optics, 135 empty bands, spin-polarised): 6.4 min on 16 vCPUs (Intel Xeon).", "Together these used 2.9 vCPU-hours."]}}